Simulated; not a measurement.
{"material": "CoGa on c-BN(001)", "family": "contacts to nitride semiconductors", "design": {"semiconductor": "c-BN", "face": "(001)", "contact": "CoGa"}, "name": "CoGa on c-BN(001)", "semiconductor": "c-BN", "semiconductor_face": "(001)", "contact": "CoGa", "contact_structure": "CsCl type", "contact_space_group": "Pm-3m", "spin": "collinear, started from parallel moments", "terminating_element": null, "segregated_element": null, "method": "Periodic cells of alternating semiconductor and contact, each with two interfaces and its own orientation of the contact, which takes the strain. The learned potential PET-MAD chose each cell's endings and arrangement. Our DFT code then relaxed all but the semiconductor's middle in r²SCAN (PAW, 480 eV). A barrier joins r²SCAN's Fermi level to the bulk's HSE06 band edges through the electrostatic potential in that middle, with spin–orbit coupling in the valence edge. It and the interface energy are means of the cell's two interfaces. The interface energy is against the bulk semiconductor and the strained contact, whose strain energy is r²SCAN's, at the chemical potentials given, which are in the middle of any range that is left free, and against the pure element for any added atoms. What any stress in that crystal adds to their difference is taken out. The comparison with measurements doesn't test that strain energy. The interface energy with no reservoir has each cell at the potentials that favour it least, of those that the two crystals allow. A relaxation has settled once its forces are under 0.12 eV/Å and the next step promises under 0.03 eV, or once they are under 0.35 eV/Å and two steps have gained under 0.03 eV.", "check_against_measurements": {"summary": "This method failed its comparison with measurements on such contacts. Against published electron barriers of 13 contacts on GaN and AlN, it was 1.16 eV off (root mean square), though studies of n-type and p-type layers differ by more than that among themselves. Within one study, the difference between two contacts was 1.00 eV off, which is worse than the 0.42 eV of predicting none. AlGaN₂, BN, most compounds and interface energies are unchecked. That comparison came before the search was made to favour stoichiometric faces, and a rerun of most of its cases was still worse than predicting none. The calculated gaps of GaN and AlN are 3.15 and 5.61 eV, against a measured 3.43 (Liu et al., MRS Proceedings) and 6.02 (Physical Review B 82, 075208, 2010). So these values are this method's, and aren't known to be a real contact's.", "properties": {}}, "notes": ["with one cell, the barrier is that of the arrangement found, and another search could give a different one", "every interface is clean and at 0 K; the search lets the outer 3 to 4 Å of each crystal mix, which for a reactive metal can take up most or all of the contact, as that may be only 11 Å thick", "the search is short and can miss the lowest arrangement, and the barriers have no image lowering or band bending", "the k-mesh is shifted to leave out the zone's centre, so states at a band's very edge aren't sampled; a negative barrier means that the Fermi level lies in the band, and its size is rough", "VASP supplied the band edges' small steps from the k-mesh to the true extrema, and the spin–orbit shift", "in choosing the cells, any more or less N than a stoichiometric face has was priced at whichever end of the semiconductor's range of chemical potentials favours it least"], "electron_barrier_eV": 3.09, "hole_barrier_eV": 2.7, "hse06_band_gap_eV": 5.78, "interface_energy_J_per_m2": 4.4, "interface_energy_with_no_reservoir_J_per_m2": 4.49, "values_are": "means over the cells", "cells_without_a_result": 0, "barrier_standard_error_eV": 0.79, "barrier_standard_error_is": "from the difference between a cell's two interfaces", "chemical_potentials_against_the_elements_eV": {"B": -1.32, "N": -1.32, "Co": -0.18, "Ga": -0.18}, "cells": [{"contact_face": "(100)", "contact_strains_percent": [0.2, 0.2], "area_angstrom2": 32.6, "formula": "B43Co19Ga21N43", "electron_barrier_eV": 3.09, "hole_barrier_eV": 2.7, "interface_energy_J_per_m2": 4.4, "rough_electron_barriers_at_the_semiconductors_upper_and_lower_faces_from_the_field_in_its_middle_eV": [2.29, 3.88], "k_mesh": [6, 6, 1], "largest_force_eV_per_angstrom": 0.333, "relaxation_settled": true, "thickest_mixed_layer_angstrom": 0.0, "contact_atoms": 40, "contact_atoms_over_3.6_angstrom_from_the_semiconductors": 25, "structure_from_the_learned_potential": {"lattice_angstrom": [[2.555, 5.11, 0.0], [-5.11, 2.555, 0.0], [-0.812, 0.286, 31.135]], "species": ["Co", "Co", "Co", "Co", "Ga", "Ga", "Ga", "Ga", "Co", "Co", "Co", "Ga", "B", "B", "B", "N", "N", "N", "N", "N", "B", "B", "B", "B", "B", "N", "N", "N", "N", "N", "B", "B", "B", "B", "B", "N", "N", "N", "N", "N", "B", "B", "B", "B", "B", "N", "N", "N", "N", "N", "B", "B", "B", "B", "B", "N", "N", "N", "N", "N", "B", "B", "B", "B", "B", "N", "N", "N", "N", "N", "B", "B", "B", "B", "B", "N", "N", "N", "N", "N", "B", "B", "B", "B", "B", "N", "N", "N", "N", "N", "B", "B", "B", "B", "B", "N", "N", "N", "Ga", "Ga", "Ga", "Ga", "Co", "Co", "Co", "Co", "Ga", "Ga", "Ga", "Ga", "Co", "Co", "Co", "Co", "Ga", "Ga", "Ga", "Ga", "Co", "Co", "Co", "Co", "Ga", "Ga", "Ga", "Ga"], "cartesian_positions_angstrom": [[-3.816, 3.085, -11.435], [0.034, 4.319, -11.45], [-1.239, 1.796, -11.437], [-2.552, 5.629, -11.424], [-0.629, 6.204, -10.052], [-1.859, 3.801, -9.933], [1.881, 4.936, -9.922], [0.717, 2.485, -9.857], [-3.824, 2.931, -8.726], [-1.258, 1.893, -8.715], [-2.603, 5.111, -7.761], [-0.171, 5.168, -7.678], [-2.556, 2.577, -7.136], [-0.194, 2.46, -7.127], [-4.875, 2.571, -7.115], [0.003, 3.72, -6.357], [-2.536, 6.444, -6.343], [-2.539, 3.834, -6.307], [0.004, 1.251, -6.273], [-2.56, 1.354, -6.234], [1.291, 3.821, -5.458], [-1.278, 3.838, -5.424], [-1.268, 6.391, -5.398], [-3.797, 3.849, -5.389], [-1.3, 1.263, -5.372], [-1.272, 5.11, -4.516], [1.27, 5.099, -4.516], [-3.82, 5.113, -4.517], [-1.275, 2.557, -4.493], [-3.836, 2.562, -4.488], [0.004, 5.101, -3.612], [-2.552, 2.558, -3.595], [-2.55, 5.111, -3.611], [-0.005, -0.005, -3.603], [0.007, 2.564, -3.607], [0.0, 6.387, -2.71], [-2.555, 3.832, -2.71], [-2.555, 6.387, -2.71], [0.0, 1.278, -2.71], [0.0, 3.832, -2.71], [1.278, 3.832, -1.807], [-1.278, 1.278, -1.807], [-1.278, 3.832, -1.807], [-1.278, 6.387, -1.807], [-3.832, 3.832, -1.807], [1.278, 5.11, -0.903], [-1.278, 2.555, -0.903], [-1.278, 5.11, -0.903], [-3.832, 2.555, -0.903], [-3.832, 5.11, -0.903], [-2.555, 5.11, 0.0], [0.0, 0.0, 0.0], [0.0, 2.555, 0.0], [0.0, 5.11, 0.0], [-2.555, 2.555, 0.0], [-2.555, 6.387, 0.903], [0.0, 1.278, 0.903], [0.0, 3.832, 0.903], [0.0, 6.387, 0.903], [-2.555, 3.832, 0.903], [-1.278, 3.832, 1.807], [-1.278, 6.387, 1.807], [-3.832, 3.832, 1.807], [1.278, 3.832, 1.807], [-1.278, 1.278, 1.807], [-1.278, 5.11, 2.71], [-3.832, 2.555, 2.71], [-3.832, 5.11, 2.71], [1.278, 5.11, 2.71], [-1.278, 2.555, 2.71], [0.002, 2.551, 3.595], [0.001, 5.109, 3.599], [-2.552, 2.561, 3.611], [-2.557, 5.098, 3.608], [-0.002, -0.01, 3.602], [0.005, 1.273, 4.509], [-0.011, 3.828, 4.507], [-2.55, 1.283, 4.515], [-2.56, 6.371, 4.515], [-2.555, 3.831, 4.534], [1.254, 3.802, 5.377], [-1.256, 1.289, 5.384], [-1.278, 6.377, 5.386], [-3.838, 3.818, 5.418], [-1.274, 3.834, 5.417], [1.282, 5.1, 6.301], [-1.262, 5.1, 6.33], [-3.83, 2.544, 6.327], [1.248, 2.55, 6.341], [-1.237, 2.539, 6.349], [0.006, 5.356, 7.081], [-2.549, 7.372, 7.071], [0.006, 2.592, 7.174], [-2.592, 5.088, 7.328], [-2.504, 2.553, 7.341], [-2.555, 3.822, 8.071], [-2.63, 6.436, 8.107], [0.086, 6.288, 8.143], [-0.006, 2.766, 9.424], [-1.391, 6.492, 9.622], [1.143, 5.385, 9.699], [-2.669, 3.944, 9.898], [-4.658, 3.346, 11.128], [-0.735, 4.627, 11.161], [-3.376, 5.905, 11.204], [-2.066, 2.079, 11.278], [-1.438, 6.544, 12.588], [-0.147, 2.708, 12.595], [-2.707, 4.005, 12.625], [1.135, 5.264, 12.624], [-2.068, 2.076, 14.07], [-4.618, 3.353, 14.054], [-0.787, 4.63, 14.053], [-3.342, 5.908, 14.059], [-2.702, 3.994, 15.463], [-0.15, 2.717, 15.456], [-1.427, 6.545, 15.456], [1.127, 5.271, 15.461], [-2.068, 2.077, 16.873], [-4.619, 3.352, 16.869], [-0.789, 4.632, 16.871], [-3.342, 5.909, 16.872], [-2.713, 3.989, 18.306], [-0.151, 2.704, 18.292], [-1.425, 6.555, 18.298], [1.133, 5.28, 18.299]]}, "structure_relaxed_in_r2scan": {"lattice_angstrom": [[2.555, 5.11, 0.0], [-5.11, 2.555, 0.0], [-0.799, 0.323, 31.198]], "species": ["Co", "Co", "Co", "Co", "Ga", "Ga", "Ga", "Ga", "Co", "Co", "Co", "Ga", "B", "B", "B", "N", "N", "N", "N", "N", "B", "B", "B", "B", "B", "N", "N", "N", "N", "N", "B", "B", "B", "B", "B", "N", "N", "N", "N", "N", "B", "B", "B", "B", "B", "N", "N", "N", "N", "N", "B", "B", "B", "B", "B", "N", "N", "N", "N", "N", "B", "B", "B", "B", "B", "N", "N", "N", "N", "N", "B", "B", "B", "B", "B", "N", "N", "N", "N", "N", "B", "B", "B", "B", "B", "N", "N", "N", "N", "N", "B", "B", "B", "B", "B", "N", "N", "N", "Ga", "Ga", "Ga", "Ga", "Co", "Co", "Co", "Co", "Ga", "Ga", "Ga", "Ga", "Co", "Co", "Co", "Co", "Ga", "Ga", "Ga", "Ga", "Co", "Co", "Co", "Co", "Ga", "Ga", "Ga", "Ga"], "cartesian_positions_angstrom": [[-3.831, 3.051, -11.448], [0.033, 4.286, -11.492], [-1.249, 1.756, -11.458], [-2.566, 5.608, -11.436], [-0.62, 6.167, -10.082], [-1.869, 3.761, -9.987], [1.852, 4.922, -9.932], [0.701, 2.448, -9.893], [-3.816, 2.885, -8.752], [-1.273, 1.9, -8.716], [-2.587, 5.08, -7.784], [-0.184, 5.175, -7.7], [-2.562, 2.575, -7.139], [-0.244, 2.462, -7.139], [-4.861, 2.573, -7.126], [-0.003, 3.72, -6.369], [-2.544, 6.446, -6.367], [-2.548, 3.822, -6.309], [0.0, 1.256, -6.285], [-2.567, 1.346, -6.24], [1.284, 3.816, -5.48], [-1.285, 3.838, -5.44], [-1.277, 6.394, -5.416], [-3.808, 3.852, -5.402], [-1.308, 1.26, -5.386], [-1.273, 5.11, -4.526], [1.264, 5.093, -4.524], [-3.82, 5.119, -4.522], [-1.274, 2.557, -4.5], [-3.84, 2.563, -4.494], [-0.002, 5.104, -3.621], [-2.556, 2.556, -3.608], [-2.55, 5.111, -3.622], [-0.006, -0.002, -3.616], [0.003, 2.56, -3.618], [0.0, 6.387, -2.71], [-2.555, 3.832, -2.71], [-2.555, 6.387, -2.71], [0.0, 1.278, -2.71], [0.0, 3.832, -2.71], [1.278, 3.832, -1.807], [-1.278, 1.278, -1.807], [-1.278, 3.832, -1.807], [-1.278, 6.387, -1.807], [-3.832, 3.832, -1.807], [1.278, 5.11, -0.903], [-1.278, 2.555, -0.903], [-1.278, 5.11, -0.903], [-3.832, 2.555, -0.903], [-3.832, 5.11, -0.903], [-2.555, 5.11, 0.0], [0.0, 0.0, 0.0], [0.0, 2.555, 0.0], [0.0, 5.11, 0.0], [-2.555, 2.555, 0.0], [-2.555, 6.387, 0.903], [0.0, 1.278, 0.903], [0.0, 3.832, 0.903], [0.0, 6.387, 0.903], [-2.555, 3.832, 0.903], [-1.278, 3.832, 1.807], [-1.278, 6.387, 1.807], [-3.832, 3.832, 1.807], [1.278, 3.832, 1.807], [-1.278, 1.278, 1.807], [-1.278, 5.11, 2.71], [-3.832, 2.555, 2.71], [-3.832, 5.11, 2.71], [1.278, 5.11, 2.71], [-1.278, 2.555, 2.71], [-0.0, 2.547, 3.601], [0.0, 5.108, 3.608], [-2.554, 2.565, 3.615], [-2.555, 5.107, 3.613], [-0.0, 0.002, 3.608], [0.005, 1.276, 4.518], [-0.002, 3.823, 4.504], [-2.555, 1.289, 4.51], [-2.562, 6.38, 4.513], [-2.545, 3.838, 4.532], [1.256, 3.809, 5.394], [-1.263, 1.302, 5.395], [-1.278, 6.388, 5.402], [-3.831, 3.823, 5.433], [-1.265, 3.842, 5.435], [1.278, 5.111, 6.296], [-1.262, 5.116, 6.324], [-3.84, 2.551, 6.331], [1.239, 2.553, 6.339], [-1.241, 2.553, 6.346], [0.001, 5.36, 7.087], [-2.555, 7.387, 7.078], [-0.001, 2.601, 7.212], [-2.597, 5.099, 7.331], [-2.508, 2.568, 7.347], [-2.557, 3.835, 8.078], [-2.652, 6.448, 8.1], [0.099, 6.296, 8.134], [-0.036, 2.757, 9.49], [-1.418, 6.497, 9.657], [1.113, 5.391, 9.748], [-2.68, 3.945, 9.915], [-4.663, 3.358, 11.132], [-0.737, 4.62, 11.161], [-3.374, 5.917, 11.203], [-2.053, 2.083, 11.279], [-1.435, 6.548, 12.59], [-0.141, 2.714, 12.603], [-2.708, 4.009, 12.627], [1.134, 5.268, 12.634], [-2.068, 2.081, 14.077], [-4.616, 3.356, 14.056], [-0.787, 4.635, 14.058], [-3.338, 5.913, 14.072], [-2.701, 3.997, 15.472], [-0.148, 2.72, 15.465], [-1.423, 6.549, 15.465], [1.127, 5.274, 15.471], [-2.064, 2.082, 16.891], [-4.618, 3.356, 16.887], [-0.789, 4.632, 16.897], [-3.339, 5.912, 16.897], [-2.715, 3.988, 18.333], [-0.148, 2.701, 18.319], [-1.42, 6.564, 18.319], [1.139, 5.289, 18.32]]}}], "notes_on_the_results": {"notes": ["the search could add or remove atoms at the chemical potentials given, as if from a reservoir, and the interface energy includes what that gained; had the two crystals been their only source, with pure elements left over, the same cells would give 4.49 J/m², or less if those elements reacted in turn", "the learned potential has no spin; in r²SCAN the moments were started parallel, and some may have turned over; no other start was tried, though another order may lie lower, and the real crystal may be antiferromagnetic or nonmagnetic"]}, "run_times": ["structure search with the learned potential PET-MAD (126 atoms): 581 s on 16 vCPUs (AMD EPYC).", "r²SCAN relaxation in our DFT code (126 atoms): 793 s on 16 vCPUs (Intel Xeon).", "r²SCAN single point in our DFT code (126 atoms): 3,732 s on 16 vCPUs (Intel Xeon).", "r²SCAN relaxation of the bulk contact, strained and unstrained, in our DFT code (2 atoms): 23 s on 4 vCPUs (AMD EPYC)."]}